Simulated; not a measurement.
{"film": "amorphous Ga–Zn oxide (Ga:Zn = 2:1)", "defect": "one added H", "series": "Added H atoms in amorphous Ga–Zn oxide (Ga:Zn = 2:1), from site to site", "method": "Plane-wave PAW DFT in our DFT code, at the one k-point (¼, ¼, ¼) and at the film's own fixed lattice. r²SCAN found the structures, with the middle of a smooth cutoff at 330 eV in the searches and then at 540 eV. HSE06, DD-PBE0 and HISS are single points at those structures, at 510 eV. DD-PBE0 has 1/ε∞ = 0.313 of exact exchange, by the film's calculated ε∞, and HISS is a double range-separated hybrid. An even number of electrons was relaxed without spin, and then tested for a lower magnetic state in r²SCAN, but in the hybrids only at saddles with a narrow gap. \"HSE06, relaxed\" is no single point, but has each structure converged again in HSE06. At each charge DFT relaxed starting structures about the site, and for a full shell that stayed there a learned potential proposed more. The lowest form at the site was taken, which needn't be the lowest in the cell. Where hops were searched, it then settled, step by step, into any lower minimum that it reaches with its electrons kept, either over less than 0.2 eV or, if that minimum is no hop away, by a way no higher than its lowest hop. Values are for the settled form unless they say otherwise. H was searched throughout one sphere, of radius 3.5 Å about an O, so its forms lie at different places. At +1 it's a hydroxyl. At −1 it was searched as H⁻ on metal, and separately as a hydroxyl beside two electrons that metals trap within 4.2 Å of the H, and a level takes the lower of those in each method unless it says otherwise. That second search mostly began by drawing two metals together as the O between them made way. It had no learned potential, hops or settling, so how fast its form arises is unknown, and charge 0 wasn't started from it. A hop moves an O or H by over 1.5 Å to another site, or changes what an H is bonded to. It keeps any trapped electrons at every minimum and saddle on its way, and in r²SCAN has a barrier back of at least 0.15 eV. Its barrier is r²SCAN's highest saddle over the start, with no zero-point energy or correction for images. Where it has several, those within 0.1 eV of that one were tested too, and some lower ones, as where its prefactor is large. Its rate adds the waiting time over any of them that lengthens the wait by a quarter or more in some method. An untested one may still be the slowest. A rate is along that one way, and counts no time in any minimum but the start. A hop's end may fall further. A single hop may be undone, so these aren't the activation energies of diffusion. Climbing-image nudged elastic bands (NEBs) ran towards the likeliest neighbouring minima. A saddle was sought at each hump, and any that converged was relaxed down both sides, until saddles, or NEBs with no hump, joined the two ends, or a few rounds had run. The lowest hops found are given, with each sort of end in turn. Rates are from harmonic transition-state theory with quantum modes and no thermal expansion, times Skodje and Truhlar's tunnelling factor for a parabolic barrier. A prefactor is one saddle's rate divided by exp(−barrier/kT), so it includes the zero-point energy, which the barrier leaves out. Every method's rate has r²SCAN's prefactor, in which any other mode within 15 cm⁻¹ of zero counts as 15. The modes are the whole cell's, at the lower cutoff. Structures and charges are r²SCAN's. In, Ga and Zn count as bonded to O within 2.65, 2.35 and 2.5 Å, and to H within 2.45, 2.2 and 2.25. A bond to O is broken or made if it passes that by 0.15 Å on both sides. Coordinates are in Å from the O, the vacant site, the H or the middle of two H.", "film's_making": "The film is modelled by 8 cubic, periodic and stoichiometric cells of 168 atoms, with no surface and no hydrogen of their own. A learned potential cooled each from a melt, at 10 K/ps from 1,900 to 700 K, at no pressure. r²SCAN relaxed the cells to zero pressure, though a cube keeps a shear stress of about 1 GPa, and aged them: it put a vacancy (neutral, and +2) or a proton at each O, or a hydride beside each metal atom, relaxed, undid that and relaxed again, and kept any form that was over 0.04 eV lower with no O–O or metal–metal bond. A wider search can still find lower ones. A sputtered or ALD film isn't made so, and its structure may differ.", "known_errors": "At 34 sites r²SCAN's search was repeated with twice the effort and another seed. Of their 50 lowest barriers, 37 stayed within 0.05 eV. The rest moved by a median of 24%, and three several-fold, mostly as the defect began in another form. At the full cutoff and with opposite finite differences, 12 hops' r²SCAN prefactors moved by 0.08 of a decade (root mean square; 20%), but the harmonic approximation itself wasn't tested. Converged again in cells eight times as large, in r²SCAN at the lower cutoff, 61 barriers moved by 0.10 eV (root mean square; 12% of their mean), and most where the defect rearranges the film widely. Nine more had saddles whose filled level lay over r²SCAN's conduction edge or within 0.3 eV of it, and at least four of those ionised. Even with their electrons kept at the defect, the nine fell by 25% on average (17% in HSE06 at those structures), and two by over 75%. At the same structures, 31 r²SCAN barriers differed in VASP by 0.05 eV (root mean square; 6%). Against the RPA at the same structures, 36 barriers of defects with H were on average 12% lower in r²SCAN, and 7 to 8% in HSE06 and DD-PBE0, while HISS's scattered by 12%. For 24 of bare vacancies, the root mean square difference was 5% in HSE06 and DD-PBE0, 10% in r²SCAN and 14% in HISS. ", "lab_check": "We found no measurement of single hops in a film, or of H⁻'s, so only H⁺'s long-range diffusion was tested. For H⁺ in crystalline In₂O₃, HSE06's diffusivity at 450 °C was 6 times the measured one, within our bar of 30 times, but its activation energy was 44% (0.21 eV) too high, which misses our bar of 25%. In amorphous InGaZnO₄, HSE06's diffusivity (a geometric mean of eight cells) was off from four measured ones by a factor of 12 (from the logarithms' root mean square), within the bar of 30, being about 12 times too low at 100 °C and 19 times too high at 400. Its activation energy was 54% (0.44 eV) over the slope through those four, which misses the bar of 25%, and the other methods' were 46 to 68% over. The search was widened after the first comparison, in which HSE06 had a factor of 14 and 61%. The four are from one study, by way of a later paper's figure, of films rich in H whose ratio we took to be 1:1:1, and don't lie on one line: deuterium's slope up to 200 °C is 0.89 eV, and H's from 300 °C is 1.29. In crystalline ZnO, where we set no bar as measured slopes disagree, HSE06's diffusivity at 300 °C was about 85 times two measured ones, which traps may lower. Models of films' anneals and transistors' drift that were built on like calculations have missed their tests against measurements.", "cell": {"atoms": "Ga48 Zn24 O96", "side_Å": 12.84, "film's_density_g/cm³": 5.08}, "site": "cell 6, site 94, an O that was chosen at random, apart from its cell's others", "charges": [{"charge": "+1", "start": {"hydrogen_is": "a hydroxyl", "hydrogen": [{"nearest_O_Å": 1.0, "next_O_Å": 1.66, "between_those_O_Å": 2.64, "nearest_O's_metals": "Ga at 1.90 Å (4 O), Ga at 1.93 Å (4 O)", "Bader_charge_e": 0.63}]}, "search": "34 relaxations at neighbouring places, 63 NEBs and 69 saddles", "hops": [{"hop": "the proton moves to another O", "saddles_on_the_way": 1, "at_the_highest": "a rearrangement on the way", "H_moves_Å": [0.79], "film's_change": {"furthest_move": "Zn by 1.42 Å", "move_over_0.5_Å": "2 Zn and 1 Ga", "bonds_broken": "1 Ga–O and 2 Zn–O", "bonds_made": "1 Ga–O and 2 Zn–O"}, "saddle": {"its_unstable_mode_moves_most": "Ga", "hydrogen": [{"nearest_O_Å": 1.053, "next_O_Å": 1.46, "between_those_O_Å": 2.5, "nearest_O's_metals": "Ga at 1.88 Å (4 O), Zn at 2.10 Å (4 O), Zn at 2.17 Å (4 O)", "Bader_charge_e": 0.63}], "moving_O's_metals": "Ga at 1.82 Å (4 O), Ga at 1.86 Å (4 O)", "atoms_within_3.5_Å_of_the_moving_O_xyz": "O 0.00 0.00 0.00; Ga 0.26 1.74 -0.44; Ga -0.64 -0.19 1.73; Ga 0.43 -2.45 0.07; O -0.54 -2.03 1.53; O -0.33 2.48 1.17; O 0.08 -2.46 -1.70; O 1.98 2.31 -0.60; O 0.50 0.15 3.16; O 2.72 -0.44 -1.74; O -2.26 0.75 2.23; Zn 1.31 -1.34 -2.67; O -2.45 0.60 -2.16; O -0.55 2.90 -1.69; O 2.27 -2.62 0.19", "imaginary_wavenumber_cm⁻¹": 89}, "end": {"hydrogen_is": "a hydroxyl", "hydrogen": [{"nearest_O_Å": 1.002, "next_O_Å": 1.61, "between_those_O_Å": 2.6, "nearest_O's_metals": "Ga at 1.83 Å (4 O), Zn at 1.98 Å (4 O)", "Bader_charge_e": 0.64}]}, "end_over_the_start_eV": {"r²SCAN": 0.27, "HSE06": 0.26, "DD-PBE0": 0.25, "HISS": 0.21, "HSE06, relaxed": 0.26}, "barrier_eV": {"r²SCAN": 0.58, "HSE06": 0.6, "DD-PBE0": 0.63, "HISS": 0.67, "HSE06, relaxed": 0.6}, "barrier's_range_across_methods": {"eV": 0.09, "percent_of_their_mean": 14}, "zero-point_change_eV": -0.05, "rates": {"100 °C": {"prefactor_THz": 31.0, "log10_of_the_rate_per_second": {"r²SCAN": 5.6, "HSE06": 5.3, "DD-PBE0": 5.0, "HISS": 4.5, "HSE06, relaxed": 5.4}, "range_in_decades": 1.2, "H's_rate_over_D's": 1.3}, "250 °C": {"prefactor_THz": 23.0, "log10_of_the_rate_per_second": {"r²SCAN": 7.8, "HSE06": 7.5, "DD-PBE0": 7.3, "HISS": 6.9, "HSE06, relaxed": 7.6}, "range_in_decades": 0.8, "H's_rate_over_D's": 1.2}, "400 °C": {"prefactor_THz": 19.0, "log10_of_the_rate_per_second": {"r²SCAN": 8.9, "HSE06": 8.8, "DD-PBE0": 8.6, "HISS": 8.3, "HSE06, relaxed": 8.8}, "range_in_decades": 0.7, "H's_rate_over_D's": 1.2}}}, {"hop": "the proton moves to another O", "saddles_on_the_way": 1, "H_moves_Å": [1.8], "film's_change": {"furthest_move": "O by 0.31 Å"}, "saddle": {"its_unstable_mode_moves_most": "H", "hydrogen": [{"nearest_O_Å": 1.227, "next_O_Å": 1.25, "between_those_O_Å": 2.47, "nearest_O's_metals": "Ga at 1.88 Å (4 O), Ga at 1.88 Å (4 O)", "Bader_charge_e": 0.62}], "atoms_within_3.5_Å_of_the_moving_H_xyz": "H 0.00 0.00 0.00; O 0.85 -0.78 0.41; O -0.75 0.89 -0.44; Ga 0.54 2.14 0.03; Ga -0.24 -2.24 -0.06; O -1.93 -1.69 0.24; Ga 1.98 -0.21 1.81; O 1.85 1.57 1.26; Zn -2.49 -0.41 1.55; Ga -2.56 1.43 -0.75; O -1.26 0.67 2.67; O 0.61 -2.46 -1.71; O 1.41 2.51 -1.53; Zn 2.47 -2.08 -1.09; O -0.38 3.26 1.15", "imaginary_wavenumber_cm⁻¹": 1023}, "end": {"hydrogen_is": "a hydroxyl", "hydrogen": [{"nearest_O_Å": 0.985, "next_O_Å": 1.93, "between_those_O_Å": 2.89, "nearest_O's_metals": "Ga at 1.92 Å (4 O), Ga at 1.98 Å (4 O), Zn at 2.34 Å (5 O)", "Bader_charge_e": 0.6}]}, "end_over_the_start_eV": {"r²SCAN": 0.76, "HSE06": 0.8, "DD-PBE0": 0.8, "HISS": 0.8, "HSE06, relaxed": 0.79}, "barrier_eV": {"r²SCAN": 0.94, "HSE06": 0.99, "DD-PBE0": 1.02, "HISS": 1.03, "HSE06, relaxed": 0.99}, "barrier's_range_across_methods": {"eV": 0.09, "percent_of_their_mean": 9}, "zero-point_change_eV": -0.12, "rates": {"100 °C": {"prefactor_THz": 4400.0, "log10_of_the_rate_per_second": {"r²SCAN": 2.9, "HSE06": 2.2, "DD-PBE0": 1.9, "HISS": 1.7, "HSE06, relaxed": 2.3}, "range_in_decades": 1.3, "H's_rate_over_D's": 3.5}, "250 °C": {"prefactor_THz": 1500.0, "log10_of_the_rate_per_second": {"r²SCAN": 6.1, "HSE06": 5.6, "DD-PBE0": 5.4, "HISS": 5.2, "HSE06, relaxed": 5.6}, "range_in_decades": 0.9, "H's_rate_over_D's": 2.5}, "400 °C": {"prefactor_THz": 890.0, "log10_of_the_rate_per_second": {"r²SCAN": 7.9, "HSE06": 7.5, "DD-PBE0": 7.3, "HISS": 7.2, "HSE06, relaxed": 7.5}, "range_in_decades": 0.7, "H's_rate_over_D's": 2.1}}}, {"hop": "the proton moves to another O", "saddles_on_the_way": 2, "at_the_highest": "a rearrangement on the way", "H_moves_Å": [3.35], "film's_change": {"furthest_move": "Ga by 0.75 Å", "move_over_0.5_Å": "1 Ga", "bonds_broken": "1 Ga–O", "bonds_made": "1 Ga–O"}, "saddle": {"its_unstable_mode_moves_most": "O", "hydrogen": [{"nearest_O_Å": 0.999, "next_O_Å": 1.68, "between_those_O_Å": 2.48, "nearest_O's_metals": "Ga at 1.92 Å (4 O), Ga at 1.93 Å (4 O)", "Bader_charge_e": 0.6}], "moving_O's_metals": "Ga at 1.85 Å (4 O), Ga at 1.88 Å (4 O), Zn at 2.19 Å (5 O)", "atoms_within_3.5_Å_of_the_moving_O_xyz": "O 0.00 0.00 0.00; Ga 0.94 0.49 1.52; Ga -1.35 -1.26 -0.37; Zn 1.26 -1.20 -1.33; Ga -0.47 2.51 -0.27; O 0.82 2.29 1.01; O -0.61 -1.64 -2.05; O 2.93 -0.57 -0.61; O 0.05 -0.02 3.07; O -1.07 -2.79 0.72; O -3.07 -0.77 -0.16; O -2.32 2.08 -0.62; O 2.69 0.28 1.95", "imaginary_wavenumber_cm⁻¹": 76}, "end": {"hydrogen_is": "a hydroxyl", "hydrogen": [{"nearest_O_Å": 0.994, "next_O_Å": 1.71, "between_those_O_Å": 2.69, "nearest_O's_metals": "Ga at 1.83 Å (4 O), Zn at 2.04 Å (4 O)", "Bader_charge_e": 0.63}]}, "end_over_the_start_eV": {"r²SCAN": 0.45, "HSE06": 0.47, "DD-PBE0": 0.49, "HISS": 0.51}, "barrier_eV": {"r²SCAN": 1.1, "HSE06": 1.14, "DD-PBE0": 1.15, "HISS": 1.19, "HSE06, relaxed": 1.14}, "barrier's_range_across_methods": {"eV": 0.08, "percent_of_their_mean": 7}, "zero-point_change_eV": -0.01, "rates": {"100 °C": {"prefactor_THz": 19.0, "log10_of_the_rate_per_second": {"r²SCAN": -1.6, "HSE06": -2.1, "DD-PBE0": -2.3, "HISS": -2.8, "HSE06, relaxed": -2.1}, "range_in_decades": 1.1, "H's_rate_over_D's": 0.9}, "250 °C": {"prefactor_THz": 21.0, "log10_of_the_rate_per_second": {"r²SCAN": 2.7, "HSE06": 2.4, "DD-PBE0": 2.2, "HISS": 1.9, "HSE06, relaxed": 2.4}, "range_in_decades": 0.8, "H's_rate_over_D's": 0.9}, "400 °C": {"prefactor_THz": 23.0, "log10_of_the_rate_per_second": {"r²SCAN": 5.1, "HSE06": 4.8, "DD-PBE0": 4.7, "HISS": 4.5, "HSE06, relaxed": 4.8}, "range_in_decades": 0.6, "H's_rate_over_D's": 0.9}}, "notes": ["At the end, relaxing in HSE06 led to another structure, with a move of 0.7 Å, so that has no value."]}], "notes": ["It also shifts to and from a neighbouring place, over less than 0.2 eV and with too low a barrier back to count as a hop."]}, {"charge": "−1", "start": {"hydrogen_is": "H on metal", "hydrogen": [{"nearest_O_Å": 2.401, "its_metals": "Ga at 1.59 Å (4 O)", "Bader_charge_e": -0.44}]}, "search": "22 relaxations at neighbouring places, 13 NEBs and 16 saddles", "ionising": "It can give electrons to the conduction band, as it becomes a hydroxyl. In r²SCAN the lowest such way found has its top 1.42 eV over the start. That is only an upper bound, and has no rate, since the band lies well over its true edge at this k-point.", "hops": [{"hop": "H moves among the metals", "saddles_on_the_way": 1, "H_moves_Å": [3.42], "film's_change": {"furthest_move": "O by 0.55 Å", "move_over_0.5_Å": "1 O"}, "saddle": {"its_unstable_mode_moves_most": "H", "hydrogen": [{"nearest_O_Å": 2.317, "its_metals": "Ga at 1.65 Å (4 O)", "Bader_charge_e": -0.48}], "atoms_within_3.5_Å_of_the_moving_H_xyz": "H 0.00 0.00 0.00; Ga 1.58 0.46 0.08; O -1.06 -0.72 -1.93; Ga -0.56 1.08 -1.99; O 1.06 1.70 -1.35; O 1.28 1.21 1.80; O 2.02 -1.25 0.86; Ga -0.48 1.24 2.18; O -1.72 2.00 1.09; O -0.70 -0.53 2.77; Zn -2.42 -1.50 -0.78; Ga 0.93 -1.46 2.40", "imaginary_wavenumber_cm⁻¹": 45}, "end": {"hydrogen_is": "H on metal", "hydrogen": [{"nearest_O_Å": 2.346, "its_metals": "Ga at 1.65 Å (4 O)", "Bader_charge_e": -0.48}]}, "end_over_the_start_eV": {"r²SCAN": 0.07, "HSE06": 0.05, "DD-PBE0": 0.04, "HISS": -0.01, "HSE06, relaxed": 0.05}, "barrier_eV": {"r²SCAN": 0.34, "HSE06": 0.33, "DD-PBE0": 0.33, "HISS": 0.32, "HSE06, relaxed": 0.34}, "barrier's_range_across_methods": {"eV": 0.02, "percent_of_their_mean": 5}, "zero-point_change_eV": 0.01, "rates": {"100 °C": {"prefactor_THz": 1.3, "log10_of_the_rate_per_second": {"r²SCAN": 7.5, "HSE06": 7.6, "DD-PBE0": 7.6, "HISS": 7.8, "HSE06, relaxed": 7.6}, "range_in_decades": 0.2, "H's_rate_over_D's": 1.1}, "250 °C": {"prefactor_THz": 1.3, "log10_of_the_rate_per_second": {"r²SCAN": 8.8, "HSE06": 8.9, "DD-PBE0": 8.9, "HISS": 9.0, "HSE06, relaxed": 8.9}, "range_in_decades": 0.2, "H's_rate_over_D's": 1.1}, "400 °C": {"prefactor_THz": 1.3, "log10_of_the_rate_per_second": {"r²SCAN": 9.6, "HSE06": 9.6, "DD-PBE0": 9.6, "HISS": 9.7, "HSE06, relaxed": 9.6}, "range_in_decades": 0.1, "H's_rate_over_D's": 1.1}}}, {"hop": "from H on metal to a hydroxyl", "saddles_on_the_way": 1, "H_moves_Å": [2.02], "film's_change": {"furthest_move": "O by 0.83 Å", "move_over_0.5_Å": "1 O", "bonds_broken": "1 Ga–O and 2 Zn–O", "bonds_made": "1 Ga–O and 1 Zn–O"}, "saddle": {"its_unstable_mode_moves_most": "H", "hydrogen": [{"nearest_O_Å": 1.331, "next_O_Å": 2.65, "between_those_O_Å": 2.82, "nearest_O's_metals": "Ga at 1.86 Å (4 O), Ga at 1.88 Å (4 O)", "its_metals": "Ga at 1.62 Å (3 O)", "Bader_charge_e": 0.08}], "atoms_within_3.5_Å_of_the_moving_H_xyz": "H 0.00 0.00 0.00; O 0.45 -0.55 1.13; Ga -0.08 1.60 -0.25; Ga 0.24 -2.35 0.73; O -0.61 2.03 1.58; Ga -0.85 -0.52 2.49; O 2.46 -0.70 -1.11; O -0.22 -2.61 -1.01; O 1.68 2.31 -0.14; Zn 1.14 -1.70 -2.18; Ga 2.76 1.15 -1.02; O -2.79 0.39 -1.62; O -1.02 -2.34 2.08; O -0.08 -0.58 -3.25; O -1.00 2.93 -1.18", "imaginary_wavenumber_cm⁻¹": 1197}, "end": {"hydrogen_is": "a hydroxyl", "hydrogen": [{"nearest_O_Å": 0.99, "next_O_Å": 2.39, "between_those_O_Å": 2.85, "nearest_O's_metals": "Ga at 1.96 Å (5 O), Ga at 1.97 Å (5 O)", "Bader_charge_e": 0.49}], "trapped_electrons": {"of_the_highest_filled_level": "Ga with 3 O has 34% (and gains 1.02 e)"}}, "end_over_the_start_eV": {"r²SCAN": 1.32, "HSE06": 1.43, "DD-PBE0": 1.57, "HISS": 1.78}, "barrier_eV": {"r²SCAN": 1.67, "HSE06": 1.81, "DD-PBE0": 1.91, "HISS": 2.02, "HSE06, relaxed": 1.81}, "barrier's_range_across_methods": {"eV": 0.35, "percent_of_their_mean": 19}, "zero-point_change_eV": -0.08, "rates": {"100 °C": {"prefactor_THz": 710.0, "log10_of_the_rate_per_second": {"HSE06": -9.6, "DD-PBE0": -10.9, "HISS": -12.4, "HSE06, relaxed": -9.6}, "range_in_decades": 2.8, "H's_rate_over_D's": 3.1}, "250 °C": {"prefactor_THz": 280.0, "log10_of_the_rate_per_second": {"HSE06": -3.0, "DD-PBE0": -3.9, "HISS": -5.0, "HSE06, relaxed": -3.0}, "range_in_decades": 2.0, "H's_rate_over_D's": 2.0}, "400 °C": {"prefactor_THz": 200.0, "log10_of_the_rate_per_second": {"HSE06": 0.7, "DD-PBE0": 0.0, "HISS": -0.8, "HSE06, relaxed": 0.7}, "range_in_decades": 1.6, "H's_rate_over_D's": 1.7}}, "notes": ["At the saddle, in r²SCAN, the highest filled level lies over the conduction edge or within 0.3 eV of it, so in a larger cell the band may take its electrons.", "At the end, in r²SCAN, the highest filled level lies over the conduction edge or within 0.3 eV of it, so in a larger cell the band may take its electrons.", "At the end, relaxing in HSE06 led to another structure, with a move of 1.2 Å, so that has no value."]}]}], "note_on_the_runs": "A run of rough relaxations has up to four, with the time of all and the steps of the longest.", "run_times": ["rough r²SCAN relaxations of a search, in our DFT code, 16 runs (169 atoms): 333 to 2,394 s each on 4 vCPUs (AMD EPYC, Intel Xeon).", "rough r²SCAN bands, with their saddles and descents, in our DFT code, 73 runs (169 atoms): 200 to 3,801 s each on 4 vCPUs (AMD EPYC, Intel Xeon).", "rough r²SCAN bands, with their saddles and descents, in our DFT code, 3 runs (169 atoms): 88 to 778 s each on 8 vCPUs (AMD EPYC).", "r²SCAN saddle search and single point, in our DFT code, 6 runs (169 atoms): 313 to 681 s each on 8 vCPUs (AMD EPYC, Intel Xeon).", "single points in HSE06, DD-PBE0, HISS, with the search for lower states, in our DFT code, 10 runs (169 atoms): 37 to 92 s each on one H100.", "HSE06 saddle search and single point, in our DFT code, 5 runs (169 atoms): 25 to 46 s each on one H100.", "r²SCAN relaxation and single point, in our DFT code, 5 runs (169 atoms): 268 to 546 s each on 8 vCPUs (Intel Xeon).", "HSE06 relaxation and single point, in our DFT code, 5 runs (169 atoms): 21 to 45 s each on one H100.", "the whole cell's rough r²SCAN force constants, by finite differences, in our DFT code, 8 runs (169 atoms): 163 to 193 s each on one H100.", "single points in r²SCAN, HSE06, DD-PBE0, HISS, with the search for lower states, in our DFT code, 2 runs (169 atoms): 42 to 45 s each on one H100."]}